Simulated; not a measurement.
{"material": "amorphous SiO₂/largely crystalline HfO₂ with an oxide layer of 50% Nb and 50% Sc, at 10.9×10¹⁴ cations/cm²", "family": "thinner and thicker dipole layers between amorphous silica and largely crystalline hafnia", "design": {"dopant": "Nb", "codopant": "Sc", "share": 50, "cations": 12}, "added_cations_1e14_per_cm2": {"Nb": 5.44, "Sc": 5.44}, "method": "Learned potentials made this structure. NEP89 quenched the two films, and PET-MAD relaxed them, and then, with every mass set to 25 u, melted the middle of the stack at 5000 K, held it at 3200 K for 4.5 ps, cooled it to 1400 K in 9 ps and then to 100 K, and relaxed it. r²SCAN at 500 eV (PAW, Γ point, dipole correction) then relaxed it for up to 12 steps, towards 0.12 eV/Å. Atoms tagged 0 stayed where the potentials put them, and those tagged 2 moved as one body. The undoped stacks' and crystalline oxides' values were calculated beforehand in the DFT code, with the same PAW files. A threshold shift is the vacuum step of a blank, which is the same stack with a layer of HfO₂, less this stack's. The blank's layer has as many cations as this one. What HSE06 adds to the blank is taken from a blank with eight. No cell was tested for whether bonds still join the silica to the hafnia.", "check_against_measurements": "At this dose the method failed its check. With La, Al and Y, mean shifts from the blank were 0.37 V off, where predicting no shift gives 0.29, though the three came out in the measured order. From the stack with no layer, which wasn't the check's zero, they were 0.20 V off. The measured values were interpolated or scaled from other doses, and the other elements and quantities are unchecked at this one. No measured shift was compared for Nb. Measured with Sc alone, in other stacks: −0.05 V for a whole film of its oxide, with fixed charge taken out (Adachi et al., ECS Transactions 11(4), 157, 2007).", "limits": "There is no silicon channel, gate metal or fixed charge, and the layer was put at the interface by hand. The potentials have no explicit long-range electrostatics. PET-MAD's energies favour large dipoles more than r²SCAN's do, so it probably exaggerates differences between layers. The slab's free faces can set its gap. The melt's height is fixed by an assumed volume for each oxide, which the added thickness mostly repeats.", "note": "This is one small glass. Its step scatters from glass to glass by 0.6 to 1.2 V, depending on the layer, so only the mean of many is a prediction. A state's shares are as the DFT code divides it among the atoms, and another division would give other shares.", "zero_of_the_shifts": "The blank only adds HfO₂ to HfO₂, which should shift nothing, yet its vacuum step lies 0.41 ± 0.05 V from that of the stack with no layer, for an unknown cause. So the zero of these shifts is unsure by about that much, and those from the blank were mostly more negative than the measured ones. This layer's mean shift is negative from the blank and positive from the stack with no layer, so the calculation doesn't show which way it moves a threshold.", "threshold_shift_of_all_cells_V": {"mean": -0.199, "standard_error": 0.065, "cells": 128, "mean_from_the_stack_with_no_layer": 0.211}, "r2SCAN": {"vacuum_step_hafnia_less_silica_eV": -1.664, "slab_gap_eV": 3.617, "highest_filled_state_shares": {"O": 0.96, "Si": 0.02, "Hf": 0.0, "Sc": 0.01, "Nb": 0.01}, "lowest_empty_state_shares": {"O": 0.32, "Si": 0.0, "Hf": 0.03, "Sc": 0.04, "Nb": 0.61}, "threshold_shift_V": 0.227, "largest_force_left_eV_per_angstrom": 0.107, "dopants": {"Nb": {"effective_coordination_number": 4.6, "oxygen_bond_angstrom": 1.909, "share_of_its_oxygens_on_Si": 0.31, "share_of_its_oxygens_on_Hf": 0.35}, "Sc": {"effective_coordination_number": 5.35, "oxygen_bond_angstrom": 2.095, "share_of_its_oxygens_on_Si": 0.11, "share_of_its_oxygens_on_Hf": 0.71}}, "Si_O_Si_bridges": 43, "oxygens_on_one_Si": 10, "O_O_bonds": 0}, "structure_from_the_learned_potentials": {"cell_angstrom": [10.5, 10.5, 30.0], "elements": "O O O O Si O Si O O O O O Si O O Si Si Si O Si Si O O O Si O Si O O Si O O O Si O O O O O Si Si O O Si O O O O O Si Si O O O O O O Si Si O Si O O O Si Si O O Si O O Si O Hf Hf O O O O O O O O O O O O Hf O O Hf Hf O O O Hf Hf O O Hf O Hf Hf O Hf Hf Hf Hf O O Hf O Hf O O O O O O O O O O Hf O O O O Hf Hf Hf Hf O O O O Hf O Hf O O Hf O O Sc O O O O Sc Nb Sc Nb Nb O Sc O O O Nb O O O O O O O O O O Sc Nb Sc O O Nb O O O O", "tags": "010011110010000101000110111100010010000011101100100010111111000110101101212112222211122112221222111211121121112222121111211121222112122222212111111111111111111111111111111111111111", "positions_angstrom": [[7.958, 3.794, 7.368], [6.073, 8.418, 9.774], [5.118, 6.359, 5.068], [9.864, 5.05, 5.817], [2.939, 9.591, 9.338], [0.967, 2.83, 9.583], [3.837, 4.934, 10.141], [7.807, 9.292, 14.733], [9.252, 0.925, 7.519], [0.346, 1.408, 5.386], [4.458, 3.821, 11.17], [6.62, 9.999, 7.382], [1.799, 3.466, 8.33], [5.679, 4.941, 7.156], [5.818, 0.955, 5.208], [9.996, 7.658, 12.048], [1.825, 1.175, 6.064], [6.469, 9.516, 13.742], [1.164, 7.209, 6.274], [4.845, 2.131, 5.759], [5.746, 4.946, 5.524], [6.402, 3.52, 9.428], [6.015, 1.604, 11.251], [1.703, 10.051, 6.069], [0.983, 1.332, 10.25], [3.434, 7.291, 12.878], [6.372, 6.84, 10.177], [6.989, 3.868, 11.934], [5.318, 7.782, 7.397], [0.31, 5.913, 6.848], [3.46, 8.271, 5.722], [2.668, 5.856, 10.792], [8.858, 8.914, 8.548], [5.643, 9.071, 8.33], [3.042, 8.518, 10.556], [2.117, 8.838, 8.148], [7.311, 4.863, 5.059], [4.976, 3.59, 5.007], [1.847, 2.175, 7.352], [2.095, 8.552, 6.549], [8.983, 7.37, 9.015], [9.594, 9.088, 12.711], [7.738, 0.366, 9.8], [9.296, 1.217, 5.889], [9.275, 6.518, 12.937], [3.221, 4.045, 8.919], [4.357, 10.012, 8.648], [9.771, 6.56, 7.874], [7.608, 6.522, 9.159], [6.4, 3.652, 7.84], [5.002, 7.804, 5.797], [8.697, 2.614, 5.313], [9.634, 7.464, 10.49], [8.28, 0.032, 5.34], [10.307, 0.342, 9.765], [8.643, 1.556, 11.959], [5.04, 5.976, 9.793], [9.007, 0.008, 8.854], [7.394, 0.727, 11.35], [1.087, 7.544, 12.089], [6.719, 10.214, 5.744], [3.318, 1.574, 5.486], [5.481, 2.404, 7.269], [0.866, 1.636, 11.853], [9.361, 9.653, 14.221], [8.514, 4.124, 5.871], [2.327, 0.485, 9.898], [6.064, 8.851, 5.12], [5.93, 3.177, 10.936], [6.864, 6.485, 11.692], [1.253, 4.799, 7.581], [2.557, 7.308, 11.521], [6.224, 2.457, 23.169], [8.644, 9.426, 20.836], [7.688, 2.454, 24.562], [7.186, 9.34, 19.263], [7.287, 2.385, 19.051], [0.97, 5.957, 23.172], [0.971, 9.462, 23.169], [0.973, 2.46, 23.179], [8.946, 9.47, 22.971], [3.734, 7.711, 24.928], [10.082, 0.824, 21.311], [1.533, 8.113, 17.497], [2.103, 9.699, 19.273], [6.541, 4.203, 24.991], [3.698, 9.471, 22.972], [1.939, 2.294, 16.393], [7.524, 4.184, 20.964], [3.733, 4.209, 24.939], [5.11, 7.705, 23.462], [7.693, 5.954, 24.561], [10.208, 6.18, 16.352], [1.296, 7.71, 24.981], [8.949, 2.458, 22.98], [5.104, 0.707, 23.461], [6.064, 0.676, 19.496], [2.308, 0.778, 21.171], [7.568, 0.706, 20.936], [10.355, 0.71, 23.464], [4.821, 4.19, 21.314], [3.319, 9.364, 17.568], [3.421, 9.505, 20.92], [6.546, 7.705, 24.987], [3.415, 5.986, 20.853], [5.992, 4.219, 19.583], [7.693, 9.459, 24.558], [3.413, 2.52, 20.849], [5.704, 4.558, 17.526], [2.063, 2.478, 19.282], [2.443, 5.957, 24.558], [6.22, 9.456, 23.172], [2.441, 2.458, 24.566], [8.98, 4.209, 24.935], [10.138, 9.576, 19.412], [1.289, 0.707, 24.99], [2.31, 4.292, 20.98], [9.088, 8.13, 17.621], [4.782, 7.767, 21.378], [10.071, 4.222, 21.252], [8.98, 0.707, 24.936], [4.865, 0.578, 21.206], [7.178, 4.955, 14.561], [8.742, 5.934, 20.864], [6.538, 0.707, 24.987], [3.202, 0.583, 16.587], [3.731, 0.71, 24.935], [1.292, 4.211, 24.993], [10.358, 7.71, 23.459], [8.69, 2.48, 20.839], [0.85, 0.877, 19.666], [10.357, 4.207, 23.467], [7.407, 5.988, 19.22], [8.948, 5.96, 22.975], [8.985, 7.711, 24.928], [3.7, 5.955, 22.975], [2.442, 9.462, 24.556], [3.698, 2.462, 22.98], [5.105, 4.204, 23.466], [4.563, 9.213, 19.21], [6.222, 5.953, 23.176], [0.822, 7.776, 19.577], [1.991, 6.041, 18.999], [7.592, 7.668, 21.148], [7.39, 9.204, 17.091], [4.84, 5.969, 19.488], [7.003, 9.928, 12.268], [5.801, 0.107, 17.471], [2.412, 6.38, 15.423], [5.126, 1.134, 15.923], [5.729, 4.068, 15.827], [0.897, 4.193, 19.505], [7.885, 5.202, 12.91], [8.462, 6.234, 17.497], [9.383, 0.781, 14.262], [6.062, 7.626, 19.816], [9.908, 2.484, 19.214], [5.523, 0.148, 14.342], [10.099, 7.697, 21.269], [1.419, 6.074, 16.888], [4.127, 8.244, 16.177], [10.443, 9.136, 15.253], [9.376, 3.857, 13.145], [6.982, 7.09, 16.817], [9.989, 6.073, 19.192], [6.754, 2.475, 15.98], [0.953, 2.369, 14.714], [5.72, 8.086, 13.903], [2.269, 7.729, 20.971], [4.118, 2.971, 15.796], [8.481, 2.322, 17.432], [10.102, 2.151, 13.177], [10.327, 9.682, 17.113], [4.773, 5.471, 14.782], [8.616, 0.303, 17.115], [4.19, 7.164, 14.586], [0.776, 1.005, 17.448], [1.449, 4.121, 17.214], [8.517, 4.358, 17.205], [4.831, 2.45, 19.391]]}, "structure_after_r2SCAN": {"cell_angstrom": [10.5, 10.5, 30.0], "elements": "O O O O Si O Si O O O O O Si O O Si Si Si O Si Si O O O Si O Si O O Si O O O Si O O O O O Si Si O O Si O O O O O Si Si O O O O O O Si Si O Si O O O Si Si O O Si O O Si O Hf Hf O O O O O O O O O O O O Hf O O Hf Hf O O O Hf Hf O O Hf O Hf Hf O Hf Hf Hf Hf O O Hf O Hf O O O O O O O O O O Hf O O O O Hf Hf Hf Hf O O O O Hf O Hf O O Hf O O Sc O O O O Sc Nb Sc Nb Nb O Sc O O O Nb O O O O O O O O O O Sc Nb Sc O O Nb O O O O", "tags": "010011110010000101000110111100010010000011101100100010111111000110101101212112222211122112221222111211121121112222121111211121222112122222212111111111111111111111111111111111111111", "positions_angstrom": [[7.958, 3.794, 7.368], [6.076, 8.442, 9.769], [5.118, 6.359, 5.068], [9.864, 5.05, 5.817], [2.93, 9.625, 9.31], [0.925, 2.843, 9.556], [3.816, 4.968, 10.122], [7.879, 9.392, 14.568], [9.252, 0.925, 7.519], [0.346, 1.408, 5.386], [4.43, 3.874, 11.167], [6.62, 9.999, 7.382], [1.799, 3.466, 8.33], [5.679, 4.941, 7.156], [5.818, 0.955, 5.208], [9.997, 7.74, 11.993], [1.825, 1.175, 6.064], [6.531, 9.591, 13.596], [1.164, 7.209, 6.274], [4.845, 2.131, 5.759], [5.746, 4.946, 5.524], [6.395, 3.579, 9.433], [6.004, 1.669, 11.222], [1.703, 10.051, 6.069], [0.972, 1.34, 10.209], [3.474, 7.417, 12.767], [6.356, 6.858, 10.124], [6.922, 3.943, 11.982], [5.318, 7.782, 7.397], [0.31, 5.913, 6.848], [3.46, 8.271, 5.722], [2.64, 5.894, 10.755], [8.858, 8.914, 8.548], [5.643, 9.071, 8.33], [3.001, 8.57, 10.526], [2.117, 8.838, 8.148], [7.311, 4.863, 5.059], [4.976, 3.59, 5.007], [1.847, 2.175, 7.352], [2.095, 8.552, 6.549], [8.972, 7.368, 8.995], [9.649, 9.24, 12.522], [7.716, 0.438, 9.711], [9.296, 1.217, 5.889], [9.222, 6.705, 12.959], [3.215, 4.047, 8.918], [4.357, 10.012, 8.648], [9.771, 6.56, 7.874], [7.586, 6.537, 9.103], [6.4, 3.652, 7.84], [5.002, 7.804, 5.797], [8.697, 2.614, 5.313], [9.645, 7.426, 10.456], [8.28, 0.032, 5.34], [10.302, 0.328, 9.761], [8.65, 1.702, 11.805], [5.014, 6.008, 9.76], [9.006, 0.009, 8.838], [7.404, 0.83, 11.252], [1.079, 7.553, 12.078], [6.719, 10.214, 5.744], [3.318, 1.574, 5.486], [5.481, 2.404, 7.269], [0.902, 1.65, 11.81], [9.409, 9.799, 14.032], [8.514, 4.124, 5.871], [2.325, 0.532, 9.829], [6.064, 8.851, 5.12], [5.912, 3.248, 10.941], [6.866, 6.535, 11.626], [1.253, 4.799, 7.581], [2.531, 7.352, 11.467], [6.155, 2.715, 22.901], [8.596, 9.666, 20.571], [7.62, 2.713, 24.294], [7.162, 9.581, 19.021], [7.257, 2.635, 18.818], [0.902, 6.216, 22.904], [0.902, 9.72, 22.901], [0.905, 2.719, 22.911], [8.878, 9.729, 22.704], [3.666, 7.969, 24.66], [10.032, 1.08, 21.05], [1.501, 8.32, 17.266], [2.071, 9.939, 19.02], [6.472, 4.461, 24.723], [3.629, 9.73, 22.705], [1.947, 2.509, 16.201], [7.475, 4.429, 20.726], [3.664, 4.467, 24.671], [5.042, 7.964, 23.195], [7.625, 6.212, 24.293], [10.179, 6.407, 16.113], [1.227, 7.968, 24.713], [8.88, 2.716, 22.712], [5.036, 0.966, 23.193], [6.038, 0.933, 19.248], [2.261, 1.023, 20.918], [7.524, 0.951, 20.688], [10.286, 0.969, 23.196], [4.761, 4.44, 21.054], [3.277, 9.558, 17.326], [3.388, 9.745, 20.652], [6.478, 7.964, 24.719], [3.355, 6.227, 20.586], [5.954, 4.462, 19.347], [7.625, 9.717, 24.29], [3.368, 2.762, 20.583], [5.646, 4.775, 17.309], [2.036, 2.715, 19.016], [2.374, 6.216, 24.29], [6.152, 9.715, 22.905], [2.373, 2.717, 24.298], [8.912, 4.468, 24.667], [10.108, 9.817, 19.161], [1.221, 0.966, 24.722], [2.256, 4.53, 20.724], [9.072, 8.354, 17.377], [4.729, 8.018, 21.112], [10.021, 4.472, 20.986], [8.912, 0.965, 24.668], [4.819, 0.818, 20.938], [7.214, 5.135, 14.514], [8.689, 6.177, 20.602], [6.469, 0.966, 24.719], [3.187, 0.763, 16.341], [3.663, 0.969, 24.667], [1.224, 4.47, 24.725], [10.29, 7.968, 23.191], [8.647, 2.725, 20.574], [0.819, 1.114, 19.419], [10.288, 4.465, 23.199], [7.36, 6.227, 18.975], [8.879, 6.218, 22.707], [8.917, 7.97, 24.66], [3.632, 6.213, 22.707], [2.374, 9.72, 24.288], [3.63, 2.721, 22.713], [5.037, 4.462, 23.198], [4.531, 9.425, 18.944], [6.153, 6.212, 22.908], [0.778, 8.013, 19.328], [1.945, 6.274, 18.762], [7.54, 7.913, 20.899], [7.361, 9.436, 16.867], [4.792, 6.21, 19.239], [7.071, 10.001, 12.134], [5.797, 0.346, 17.246], [2.433, 6.554, 15.216], [5.1, 1.305, 15.682], [5.708, 4.227, 15.632], [0.848, 4.423, 19.249], [7.901, 5.315, 12.848], [8.435, 6.467, 17.248], [9.366, 0.928, 14.11], [6.021, 7.866, 19.549], [9.876, 2.724, 18.953], [5.578, 0.211, 14.194], [10.044, 7.944, 21.004], [1.392, 6.291, 16.647], [4.139, 8.412, 15.993], [10.519, 9.314, 15.044], [9.412, 4.012, 12.984], [6.931, 7.34, 16.619], [9.939, 6.315, 18.935], [6.74, 2.644, 15.773], [0.927, 2.552, 14.551], [5.807, 8.155, 13.745], [2.216, 7.977, 20.716], [4.082, 3.141, 15.601], [8.457, 2.556, 17.193], [10.102, 2.282, 13.033], [10.299, 9.923, 16.884], [4.77, 5.568, 14.527], [8.602, 0.533, 16.896], [4.256, 7.294, 14.438], [0.768, 1.223, 17.229], [1.418, 4.343, 16.994], [8.496, 4.585, 16.995], [4.797, 2.691, 19.138]]}, "run_times": ["melt and quench of 2 cells with the learned potential PET-MAD, 64 runs (180 atoms): 2,268 to 5,567 s each on 4 vCPUs (AMD EPYC, Intel Xeon).", "r²SCAN relaxation, 128 runs (180 atoms): 93 to 1,139 s each on 16 vCPUs (AMD EPYC, Intel Xeon).", "HSE06 single point, 4 runs (180 atoms): 490 to 1,133 s each on 16 vCPUs (AMD EPYC, Intel Xeon)."]}